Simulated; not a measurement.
{"formula": "Pb3Po2I2", "space_group": "C2/m", "property": "refractive index and optical absorption", "method": {"name": "r²SCAN+rVV10 by independent particles, moved to HSE06's gap, without excitons, local fields, phonons or spin–orbit coupling", "program": "dft", "known_error": "In our test on PbTe, whose gap spin–orbit coupling nearly closes, this method falsely made it a solar cell of 28% efficiency."}, "notes": ["If p, d or f levels of Pb, Po and I form a band edge, spin–orbit coupling mixes them, which can shrink the spread between polarisations.", "The onsets share the error of HSE06's gap. In our tests on ten halides of Tl or Pb, HSE06 without spin–orbit coupling missed the measured gap by 0.3 eV on average, either way.", "In our tests on five halides of Tl or Pb, HSE06's gap with the coupling was 0.4 to 1.0 eV narrower than the measured one.", "Coordinates of k are in the reciprocal axes of the conventional cell.", "The remaining notes are on the crystal's structure and ground state.", "Nearly all the compounds of Po from which the hull is built are copies of like elements' compounds, so a missing competing phase is likelier than usual.", "Without spin–orbit coupling, the gap in r²SCAN+rVV10 of a compound of Pb, Bi or Po can be far wider than the real one, as it is in PbTe and Bi₂Te₃.", "With spin–orbit coupling a gap in r²SCAN+rVV10 is usually too narrow, so it needn't be nearer the real one than the gap without."], "caution": "Some of these results are doubtful; see the notes after them.", "values": {"refractive_index_at_long_wavelengths": 3.62, "electronic_permittivity": 13.3, "refractive_index_at_589_nm": 5.27, "refractive_index_at_589_nm_by_polarisation": {"at 24° from c": 3.86, "along b": 5.85, "at 15° from a": 6.1}, "birefringence_at_long_wavelengths": 0.765, "birefringence_at_589_nm": 2.237, "abbe_number": null, "onset_of_direct_absorption_at_1_per_μm_eV": 1.32, "onset_above_band_gap_eV": 0.14, "onset_of_direct_absorption_at_10_per_μm_eV": 1.88, "direct_absorption_at_589_nm_per_μm": 33, "efficiency_of_an_ideal_solar_cell_0.5_μm_thick_by_direct_absorption_percent": 27.5}, "structure": {"cell": {"a": 15.279, "b": 4.649, "c": 7.893, "beta": 99.43}, "sites": [["Pb", "2a", 0, 0, 0], ["Pb", "4i", 0.2606, 0, 0.7798], ["Po", "4i", 0.3788, 0, 0.1478], ["I", "4i", 0.1183, 0, 0.3775]], "relaxed_in": "r²SCAN+rVV10", "starting_structure": "a guess, made by putting other elements into another crystal's structure, with its cell estimated from like compounds, by learned potentials and a fit to DFT's volumes"}, "ground_state": {"method": "r²SCAN+rVV10", "program": "dft", "energy_above_hull_meV_per_atom": 24, "magnetic_order": "none"}, "notes_on_the_results": {"notes": ["Spin–orbit coupling takes much of HSE06's gap, so this spectrum, which lacks it, may be far from the real one.", "Every transition is moved up by 0.16 eV, which makes the least direct gap 1.27 eV, as in HSE06. The band gap in HSE06 is 1.18 eV, and without phonons nothing is absorbed between the two.", "The transition across r²SCAN+rVV10's least direct gap, at a point near k = (0.88, 0, 0.23), is allowed: its Kane energy 2|p|²/m is 1.44 eV, as a mean over polarisations.", "Some polarisation reaches 1 per μm at 1.27 eV, and at 2.00 eV all of them do, a spread of 0.73 eV. The first polarisation lies at 15° from a and the last at 26° from c, 89° apart.", "Up to 8 eV, the mean ε₂, smoothed by 0.1 eV, has peaks of 23 at 2.3 eV and 3.5 at 7.5 eV.", "Light of 589 nm lies above the direct gap, so the index there is the real part of a complex one, which we haven't tested and which can change fast with the wavelength. The mean index doesn't rise from 656 nm to 486, where it is 5.14 and 4.12, so it has no Abbe number.", "The mean indices, the absorption, its onsets and the efficiency are from n and k averaged over the three principal polarisations, whose permittivities are the eigenvalues of the complex tensor. The electronic permittivity is the mean of those eigenvalues in the static limit, and so needn't be the mean index squared. At 589 nm the three polarisations have indices of 3.86, 5.85 and 6.10, and coefficients 4πk/λ of 2.0, 67 and 31 per μm. The onsets that are given for single polarisations are for linear ones, which needn't be these. Where the polarisations differ much, a real film or powder can be far from their mean, depending on its grains' size and orientation.", "Sunlight (AM1.5G) offers 40.8 mA/cm² above the band gap of 1.18 eV, of which a film 500 nm thick on a mirror, with no reflection at its front, absorbs 33.8 by direct transitions. With only the radiative loss of a perfect absorber with that gap, a film's efficiency would be 27.5%.", "Spin–orbit coupling, which is left out, narrows the least direct gap by 1.11 eV, and may move the onsets by as much. A solar cell's efficiency could be far from this one.", "Spin–orbit coupling may invert these bands, which would make this spectrum's edge false."]}, "run_times": {"this_property": ["HSE06 single point with band energies (7 atoms, 72 k-points, bands at 6 k-points): 37 s on 16 vCPUs (Intel Xeon).", "r²SCAN+rVV10 single point with independent-particle optics, 2 runs (7 atoms, 72 k-points): 48 s (1 k-point for the optics, 13 empty bands) and 19 min (47 empty bands, k·p interpolation between the k-points) on 4 vCPUs (Intel Xeon).", "Together these used 90 vCPU-minutes."]}}